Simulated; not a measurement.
{"formula": "Ba2MgSi2O7", "space_group": "P-42_1m", "property": "point defect", "of": {"defect": "La on Ba's site"}, "method": {"name": "r²SCAN supercell at one k-point, searched from several starting structures in PBEsol, corrected for its size, and set against HSE06's band edges", "program": "VASP 6.6.1, with our DFT code for the band edges and the permittivity, and pydefect 0.10.1 for the correction", "known_error": "Twenty donors' levels were 0.15 eV from measured ones on average, but the seven deeper than 0.1 eV were 0.4 off and the worst 1.4; formation energies were 0.5 eV off for Schottky and Frenkel pairs, nearly all in halides, and a like calculation of neutral oxygen vacancies was 0.8 eV off."}, "notes": ["Charges from +1 to −1 were calculated, in a supercell of 48 atoms whose images lie 9.8 Å apart. There, at one mean-value k-point, away from Γ, VASP relaxed eleven defect structures with PBEsol, and then, with r²SCAN, the best at each charge that the defect held. A relaxation stops, often at its first step in the second functional, once it is predicted to gain under 4 meV more in the first or 8 meV in the second, and that gain is counted. One that runs out of steps may have up to 50 meV left. The size correction (after Kumagai and Oba) uses a static permittivity of 7.4 to 8.0 by axis.", "Only the nearest neighbours are listed, so longer bonds may be left out.", "The remaining notes are on the crystal's structure and ground state.", "The gap in r²SCAN is typically 20 to 30% too narrow, by our tests."], "caution": "Some of these results are doubtful; see the notes after them.", "values": {"stable_charges": null, "transition_levels": null}, "structure": {"cell": {"a": 8.214, "c": 5.424}, "sites": [["Ba", "4e", 0.1648, 0.6648, 0.4899], ["Mg", "2a", 0, 0, 0], ["Si", "4e", 0.3629, 0.8629, 0.0448], ["O", "2c", 0, 0.5, 0.8616], ["O", "4e", 0.3593, 0.8593, 0.7487], ["O", "8f", 0.0778, 0.1944, 0.8226]], "relaxed_in": "r²SCAN", "starting_structure": "a calculated one from the Materials Project"}, "ground_state": {"method": "r²SCAN", "program": "our DFT code", "energy_above_hull_meV_per_atom": 0, "magnetic_order": "none"}, "notes_on_the_results": {"notes": ["The band edges are HSE06's, by our DFT code, 6.3 eV apart. Aligned by the mean electrostatic potential, HSE06's valence-band top lies 0.81 eV below r²SCAN's, and its conduction-band bottom 0.29 eV above r²SCAN's, whose gap is 5.17 eV with the supercell's settings. Unless it is said below, a deep level stays put while those edges move, so its depth changes by that edge's shift.", "The defect's levels aren't settled, since at a charge of −1 the whole cell rearranged. Started from the same rearrangement, the perfect supercell gains nothing that matters in PBEsol, so the rearrangement is the defect's own, and reaches too far for this cell.", "The study goes on without counting those runs of the defect, so none of the numbers below is settled. As the Fermi level rises through the gap, the defect's charge goes from +1 to 0. (+1/0) lies 4.64 eV above the valence-band top and 1.63 eV below the conduction-band bottom: its electron traps itself on a single La (one with 8 O neighbours). That comes from the closed shell's own orbital, counted from the band edge, which avoids the self-interaction that spreads such a carrier. This level moves with that edge, so HSE06's shift is no part of its depth. A missing state could only deepen the donor level.", "At a charge of +1, it has 8 O at 2.45 to 2.79 Å, where Ba had 8 O at 2.66 to 2.93 Å. At a charge of 0 the defect has the trapped electron. 100% of its orbital is on one La. The La's 8 bonds to O, of 2.45 to 2.79 Å, lengthen by between 0.11 and 0.25 Å.", "Formation energy, not settled: −1.12 eV with the Fermi level in mid-gap (−4.25 eV at the valence-band top and 0.39 eV at the conduction-band bottom), under the conditions of growth that favour the defect most, with chemical potentials, counted from the elements at 0 K, of −2.43 eV for La and −1.86 eV for Ba, in equilibrium with elemental Si, solid Mg₂SiO₄ from the Materials Project, solid MgO from the Materials Project and solid BaLa₄Si₃O₁₃ (structure by analogy). Where the energy is below zero, the defect would form until it had moved the Fermi level.", "At a charge of 0 the defect can capture a hole from the valence-band top, which frees 4.64 eV. Its luminescence isn't settled, since its levels aren't, so these numbers are only for information. The atoms then move, by 2.8 amu^½ Å in mass-weighted distance, and give 1.28 eV to phonons, so the emission peaks at 3.35 eV. Of that relaxation, 0.51 eV is the correction for the cell's size, mostly for the ions' polarisation beyond it. The motion and its forces are only those within the cell. By the forces that set off that motion, the phonons' mean energy is 54 meV, and so the Huang–Rhys factor is 24. That makes the band 0.62 eV wide at half its height in the cold, and 0.70 eV at 300 K. The two states' parabolas cross 2.2 eV up, which is the classical barrier to capture without light. Any error in HSE06's gap passes into these energies.", "At a charge of −1 at least one starting structure didn't settle, or rearranged the whole cell, and is left out. Where La has a partly filled d or f shell, its levels are less sure, since r²SCAN misplaces such a shell.", "These further numbers aren't settled. Another state at a charge of −1 isn't counted, since the whole cell rearranged. If it is counted, then by r²SCAN's own states, at +1, 0 and −1, without the trapped one, (0/−1) lies 0.03 eV below the conduction-band bottom."]}, "run_times": {"this_property": ["Our DFT code, r²SCAN single point (24 atoms, 24 k-points): 11 s on 4 vCPUs (AMD EPYC).", "Our DFT code, HSE06 single point with band energies (24 atoms, 16 k-points, bands at 1 k-point): 58 s on 16 vCPUs (AMD EPYC).", "Our DFT code, r²SCAN single point with band energies (24 atoms, 54 k-points, bands at 4 k-points): 17 s on 4 vCPUs (AMD EPYC).", "Our DFT code, r²SCAN DFPT Γ-point phonons, permittivity and Born charges with their ground state (24 atoms, 24 k-points, further k-points of its own for the field's response): 50 s on 16 vCPUs (AMD EPYC).", "pydefect, finite-size charge corrections, 18 runs: 2 to 3 s each on 4 vCPUs (AMD EPYC), summing to 42 s.", "Its runs, timed or not, include those on the perfect crystal, and any on an element, but not those behind its hull of competing phases."]}}